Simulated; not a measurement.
{"formula": "Rb3Sb2Br9", "space_group": "P-3m1", "property": "relaxed structure and ground state", "method": {"name": "vdW-DF3-opt2", "program": "VASP 6.6.1", "in_general": "The crystal is relaxed with density functional theory in VASP, a plane-wave PAW code, using vdW-DF3-opt2, a nonlocal van der Waals functional, with spin. DFT starts from a learned potential's guess (PET-MAD or PET-OMat) where that lies near the starting structure, and from the starting structure too where the guess goes far. A few collinear magnetic orders are tried wherever a moment survives, and the relaxation keeps the starting symmetry unless such an order lowers it. All this is at 0 K, for perfectly ordered crystals, without zero-point energy, spin–orbit coupling or a Hubbard U. VASP gives the energies, forces and stresses, and our own optimiser moves the atoms and the cell, with the stress corrected for the finite cutoff."}, "values": {"volume_Å3_per_atom": 35.4, "density_g_per_cm3": 4.09, "formation_energy_eV_per_atom": -1.148, "band_gap_eV": 1.72, "least_direct_gap_eV": 1.74, "magnetic_order": "none"}, "structure": {"cell": {"a": 7.72, "c": 9.6}, "sites": [["Rb", "1a", 0, 0, 0], ["Rb", "2d", "1/3", "2/3", 0.3334], ["Sb", "2d", "1/3", "2/3", 0.8061], ["Br", "3e", 0.5, 0, 0], ["Br", "6i", 0.1638, 0.8362, 0.6572]], "relaxed_in": "vdW-DF3-opt2", "starting_structure": "a calculated one from the Materials Project", "before_relaxation": {"space_group": "P-3m1", "cell": {"a": 7.853, "c": 9.705}, "sites": [["Rb", "1a", 0, 0, 0], ["Rb", "2d", "1/3", "2/3", 0.3326], ["Sb", "2d", "1/3", "2/3", 0.8093], ["Br", "3e", 0.5, 0, 0], ["Br", "6i", 0.1687, 0.8313, 0.6597]]}}, "notes_on_the_results": {"notes": ["Relaxed Rb₃Sb₂Br₉: space group P-3m1, 14 atoms in the primitive cell, 35.40 Å³ per atom, 4.09 g/cm³", "Neighbours: Rb1 has 12 Br (6 at 3.86 and 6 at 3.95 Å) [RbBr₁₂ cuboctahedron]. Rb2 has 12 Br (3 at 3.85, 6 at 3.86 and 3 at 3.90 Å) [RbBr₁₂ cuboctahedron]. Sb has 6 Br (3 at 2.68 and 3 at 2.90 Å) [SbBr₆ octahedron, angles 83 to 94°]. Br1 has 2 Sb at 2.90 Å (180° apart) and 4 Rb (2 at 3.86 and 2 at 3.90 Å). Br2 has 1 Sb at 2.68 Å and 4 Rb (1 at 3.85, 2 at 3.86 and 1 at 3.95 Å).", "Formation energy: −1.148 eV per atom, from bcc Rb (space group Im-3m), rhombohedral Sb (space group R-3m) and solid Br₂ (space group Cmce).", "Magnetism: no moments survive from a start with parallel spins.", "Band gap (vdW-DF3-opt2): 1.72 eV, indirect, from a point near k = (0.08, 0.08, 0) to Γ. At their nearest, the two edges' k-points lie 0.13 Å⁻¹ apart. The least direct gap is 1.74 eV, at Γ. Here k is in the reciprocal axes of the conventional cell."]}, "run_times": {"this_calculation": ["VASP, vdW-DF3-opt2 single point (14 atoms, 18 k-points, spin-polarised, light settings): 79 s on 16 vCPUs (AMD EPYC).", "The learned potential PET-OMat, finite-difference Hessian to precondition DFT's relaxation, 2 runs (14 atoms): 10 s each on 4 vCPUs (AMD EPYC).", "VASP, vdW-DF3-opt2 relaxation, 2 runs (14 atoms): 4.5 min (18 k-points, 4 steps) and 5.3 min (4×4×4 k-mesh, 3 steps) on 16 vCPUs (AMD EPYC).", "VASP, vdW-DF3-opt2 single point with band energies (14 atoms, 18 k-points, bands at 83 k-points): 7.2 min on 16 vCPUs (AMD EPYC).", "Together these used 4.9 vCPU-hours."]}}